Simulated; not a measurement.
{"formula": "MgCdTe2", "space_group": "Pm", "property": "surface energy and band edges", "of": {"face": "(0 0 1)", "terminations": ["half a plane of Cd, with 2 Te at 0.93 Å beneath it as cut", "half a plane of Cd, with 2 Te at 2.79 Å beneath it as cut"]}, "method": {"name": "r²SCAN+rVV10 on a slab, with HSE06 for the band edges that are marked so", "program": "dft", "known_error": "We haven't tested such a face's values against measurement."}, "notes": ["The surface stress is rough: in our test on one face of a metal, it went from 0.8 to 1.9 N/m with the mesh and the thickness.", "The cut leaves half of one plane on each side, and a face that ends in a whole plane can have very different values.", "The slab's two sides differ, so its energy and stress are their means, and any pair of numbers is in the order of the terminations.", "The slab is bare and stoichiometric. A learned potential (PET-OMat) chose its cut and starting positions, from which r²SCAN+rVV10 relaxed it, with its middle held. A reconstruction may have been missed.", "The remaining notes are on the crystal's structure and ground state.", "The gap in r²SCAN+rVV10 is typically 20 to 30% too narrow, by our tests.", "With spin–orbit coupling a gap in r²SCAN+rVV10 is usually too narrow, so it needn't be nearer the real one than the gap without."], "caution": "Some of these results are doubtful; see the notes after them.", "structure": {"cell": {"a": 7.862, "b": 4.66, "c": 7.87, "beta": 108.48}, "sites": [["Mg", "1a", 0, 0, 0], ["Mg", "1b", 0.2502, 0.5, 0.2663], ["Cd", "1a", 0.5095, 0, 0.5082], ["Cd", "1b", 0.5025, 0.5, 0.003], ["Te", "1a", 0.1188, 0, 0.3823], ["Te", "1a", 0.6288, 0, 0.8831], ["Te", "1b", 0.1217, 0.5, 0.8805], ["Te", "1b", 0.6395, 0.5, 0.3842]], "relaxed_in": "r²SCAN+rVV10", "starting_structure": "a calculated one from the Alexandria database", "slab": {"atoms": 48, "thickness_A": 22.4, "surface_cell": {"a": 7.86, "b": 9.32, "gamma": 90.0}}}, "values": {"mean_surface_energy_J_per_m2": 0.53, "ionisation_energy_eV": null, "electron_affinity_eV": null, "mean_tensile_surface_stress_averaged_over_directions_N_per_m": 0.4, "outer_atoms_move_out_from_slab_middle_A": [{"Cd": -0.79}, {"Cd": -0.92}]}, "ground_state": {"method": "r²SCAN+rVV10", "program": "dft", "energy_above_hull_meV_per_atom": 71, "magnetic_order": "none"}, "notes_on_the_results": {"notes": ["Once relaxed, the slab seems to have an electric field inside, which tilts its levels from one face to the other. So its levels are unreliable, and aren't given as values.", "Relaxing forms new Mg–Cd bonds of 2.92 Å in place of severed ones.", "It moves Cd atoms by up to 2.6 Å, so the values are of a face that has rearranged, and may no longer end as it was cut.", "The slab has no gap, because its faces have states of their own or charge passes between them. Moments or a larger reconstruction could open a gap and lower the energy.", "The cut breaks 5.5 Cd–Te (2.80 to 2.91 Å) bonds per nm², besides 2.7 Mg–Cd (3.28 Å) contacts, for the two new faces together.", "The values leave out spin–orbit coupling, which takes the crystal's gap from 1.72 to 1.49 eV, and can move both band edges.", "Another cut of this face, which the learned potential puts about as low or lower, wasn't calculated to the end or failed a check.", "The remaining notes are on the crystal's structure and ground state.", "Another structure of this formula, one from the Materials Project in space group R3m, lies 68 meV per atom below the crystal."]}, "run_times": {"this_property": ["The learned potential PET-OMat, first guess at the structure, which DFT may not use (8 atoms): 14 s on 4 vCPUs (AMD EPYC).", "The learned potential PET-OMat, screening and relaxations of candidate slabs, 4 runs (at most 128 atoms): from 40 s (1 face) to 4.0 min (14 faces) on 16 vCPUs, summing to 7.4 min.", "r²SCAN+rVV10 single point, 21 runs: from 12 s (24 atoms, 10 k-points, cell with vacuum) to 3.8 min (48 atoms, 36 k-points, cell with vacuum) on 16 vCPUs, summing to 23 min.", "r²SCAN+rVV10 single point, 6 runs: from 8 s (8 atoms, 60 k-points) to 20 s (16 atoms, 36 k-points) on 4 vCPUs, summing to 81 s.", "r²SCAN+rVV10 relaxation in a fixed cell, 7 runs (cell with vacuum): from 37 s (32 atoms, 4 k-points, 6 steps) to 5.0 min (48 atoms, 20 k-points, 6 steps) on 16 vCPUs, summing to 15 min.", "r²SCAN+rVV10 single point with band energies, 2 runs (cell with vacuum): 2.5 min (48 atoms, 9 k-points, bands at 12 k-points) and 2.8 min (40 atoms, 10 k-points, bands at 18 k-points) on 16 vCPUs (Intel Xeon).", "r²SCAN+rVV10 single point with band energies (8 atoms, 45 k-points, bands at 1 k-point): 9 s on 4 vCPUs (AMD EPYC).", "HSE06 single point with band energies (8 atoms, 45 k-points, bands at 1 k-point): 25 s on 16 vCPUs (Intel Xeon).", "HSE06 single point, 3 runs (cell with vacuum): from 66 s (24 atoms, 3 k-points) to 4.7 min (32 atoms, 9 k-points) on 16 vCPUs (Intel Xeon), summing to 8.1 min.", "Together these used 16 vCPU-hours.", "These runs were for 5 cuts of its faces together."]}}